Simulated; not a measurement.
{"material": "amorphous SiO₂/largely crystalline HfO₂ with an oxide layer of 50% Li and 50% Sc", "family": "dipole layers between amorphous silica and largely crystalline hafnia", "design": {"dopant": "Sc", "codopant": "Li", "share": 50}, "added_cations_1e14_per_cm2": {"Li": 3.63, "Sc": 3.63}, "method": "Learned potentials made this structure. NEP89 quenched the two films, and PET-MAD relaxed them, and then, with every mass set to 25 u, melted the middle of the stack at 5000 K, held it at 3200 K for 4.5 ps, cooled it to 1400 K in 9 ps and then to 100 K, and relaxed it. r²SCAN at 500 eV (PAW, Γ point, dipole correction) then relaxed it for up to 12 steps, towards 0.12 eV/Å. Atoms tagged 0 stayed where the potentials put them, and those tagged 2 moved as one body. The undoped stacks' and crystalline oxides' values were calculated beforehand in the DFT code, with the same PAW files. A threshold shift is the vacuum step of a blank, which is the same stack with a layer of HfO₂, less this stack's.", "check_against_measurements": "This method missed its check: for six elements, differences between mean shifts were 0.32 V off, where 0.25 was allowed and predicting no change gives 0.44. That supports a large change's direction, and not its size. The other quantities are unchecked. No measured shift was compared for Li. Measured with Sc alone, in other stacks: −0.05 V for a whole film of its oxide, with fixed charge taken out (Adachi et al., ECS Transactions 11(4), 157, 2007).", "limits": "There is no silicon channel, gate metal or fixed charge, and the layer was put at the interface by hand. The potentials have no explicit long-range electrostatics. PET-MAD's energies favour large dipoles more than r²SCAN's do, so it probably exaggerates differences between layers. The slab's free faces can set its gap. The melt's height is fixed by an assumed volume for each oxide, which the added thickness mostly repeats.", "note": "This is one small glass. Its step scatters from glass to glass by 0.6 to 1.2 V, depending on the layer, so only the mean of many is a prediction. A state's shares are as the DFT code divides it among the atoms, and another division would give other shares.", "zero_of_the_shifts": "The blank only adds HfO₂ to HfO₂, which should shift nothing, yet its vacuum step lies 0.26 ± 0.05 V from that of the stack with no layer, for an unknown cause. So the zero of these shifts is unsure by about that much, and those from the blank were mostly more negative than the measured ones.", "threshold_shift_of_all_cells_V": {"mean": -0.654, "standard_error": 0.082, "cells": 128, "mean_from_the_stack_with_no_layer": -0.389}, "r2SCAN": {"vacuum_step_hafnia_less_silica_eV": -1.29, "slab_gap_eV": 3.236, "highest_filled_state_shares": {"Si": 0.04, "O": 0.93, "Hf": 0.0, "Sc": 0.0, "Li": 0.02}, "lowest_empty_state_shares": {"Si": 0.02, "O": 0.3, "Hf": 0.16, "Sc": 0.52, "Li": 0.0}, "threshold_shift_V": 0.042, "largest_force_left_eV_per_angstrom": 0.081, "dopants": {"Li": {"effective_coordination_number": 2.83, "oxygen_bond_angstrom": 1.929, "share_of_its_oxygens_on_Si": 0.31, "share_of_its_oxygens_on_Hf": 0.77}, "Sc": {"effective_coordination_number": 4.9, "oxygen_bond_angstrom": 2.062, "share_of_its_oxygens_on_Si": 0.58, "share_of_its_oxygens_on_Hf": 0.68}}, "Si_O_Si_bridges": 40, "oxygens_on_one_Si": 16, "O_O_bonds": 0}, "structure_from_the_learned_potentials": {"cell_angstrom": [10.5, 10.5, 28.0], "elements": "Si O O O O O O Si O Si O O Si O Si Si O O O O O O O Si O Si Si Si O Si O O Si O Si O O O Si Si O O O O O O Si Si O O O O O O Si Si O O O O O Si Si O O O O Si O Si O Si Hf O O Hf O O Hf Hf Hf O O Hf O O Hf O O O O O O Hf Hf O O Hf O O O O O O O O Hf O O Hf O O Hf Hf O O Hf O O O O O O Hf O Hf O O O Hf O O O Hf Hf Hf Hf O O O O O Hf Hf Sc Sc Sc O O Li O Li O O O O Li Li O Sc", "tags": "1110101010101110100110010101011000111110100101100001110011010011010000012111122211122211212122121112111211122212212212112221211112122121212122221111111111111111", "positions_angstrom": [[7.115, 4.379, 11.991], [2.465, 0.2, 11.854], [0.014, 7.657, 15.606], [4.388, 4.452, 6.154], [1.391, 9.083, 13.725], [7.135, 4.186, 6.087], [2.402, 2.81, 11.854], [8.097, 5.47, 6.463], [7.105, 0.26, 12.103], [2.338, 1.19, 5.899], [6.421, 1.51, 9.88], [5.652, 2.505, 7.532], [5.802, 7.651, 9.676], [7.119, 6.729, 9.824], [1.227, 6.119, 12.069], [0.326, 8.301, 8.524], [6.063, 8.554, 12.934], [5.387, 7.601, 8.132], [7.51, 8.94, 7.065], [9.946, 4.901, 15.723], [9.272, 2.618, 15.258], [2.685, 3.723, 7.867], [7.8, 0.941, 7.656], [1.044, 3.415, 11.059], [9.202, 10.196, 5.51], [6.261, 1.511, 11.487], [0.176, 9.542, 5.841], [1.296, 8.642, 15.274], [9.549, 5.746, 5.762], [3.218, 1.508, 11.279], [0.098, 7.214, 11.751], [5.148, 8.707, 5.87], [6.307, 1.23, 8.304], [0.181, 9.492, 7.456], [1.143, 10.35, 12.724], [5.945, 5.405, 12.421], [9.517, 8.392, 9.555], [4.588, 7.203, 10.601], [7.337, 5.278, 9.169], [5.132, 10.328, 6.126], [8.153, 4.779, 13.207], [1.743, 5.409, 5.926], [5.978, 4.854, 8.368], [1.309, 5.017, 10.872], [0.517, 6.892, 7.734], [3.353, 1.699, 9.666], [4.368, 5.09, 15.468], [0.481, 6.482, 6.16], [0.49, 7.967, 5.374], [2.345, 2.781, 5.441], [3.814, 0.568, 5.581], [6.302, 9.104, 10.238], [1.559, 8.45, 9.5], [10.266, 3.124, 11.96], [2.765, 4.144, 6.296], [6.256, 7.944, 6.802], [7.672, 4.379, 10.471], [4.548, 5.471, 17.062], [8.501, 5.274, 8.038], [4.703, 1.419, 11.887], [6.557, 0.323, 5.464], [7.849, 10.387, 6.394], [6.954, 9.19, 11.703], [10.497, 9.906, 11.683], [1.267, 0.123, 5.269], [1.016, 2.71, 9.592], [5.297, 0.058, 7.752], [2.272, 2.344, 8.612], [1.971, 1.234, 7.482], [5.749, 4.013, 6.978], [7.004, 6.656, 6.183], [9.859, 8.506, 11.135], [9.945, 2.088, 22.296], [6.146, 0.461, 14.874], [7.108, 3.989, 18.916], [0.715, 5.484, 18.704], [9.934, 3.806, 18.414], [3.547, 3.836, 22.722], [2.104, 7.335, 21.2], [4.695, 5.585, 22.288], [8.65, 7.547, 16.932], [2.483, 7.583, 15.597], [3.981, 9.278, 17.544], [9.943, 5.587, 22.304], [5.945, 5.586, 20.704], [5.987, 0.334, 22.67], [0.796, 2.213, 18.625], [1.92, 3.797, 19.134], [8.795, 7.338, 22.731], [1.341, 9.964, 16.197], [8.798, 0.344, 22.73], [9.293, 9.165, 17.845], [8.796, 3.836, 22.726], [4.694, 9.082, 22.294], [8.095, 0.221, 17.395], [0.694, 9.08, 20.719], [6.843, 9.074, 16.736], [8.555, 3.758, 17.014], [8.854, 10.286, 15.347], [0.738, 3.838, 22.669], [9.638, 6.448, 18.14], [7.196, 7.377, 18.766], [5.517, 3.943, 15.142], [3.222, 9.084, 20.906], [9.717, 1.325, 17.619], [0.773, 1.088, 13.738], [5.702, 8.936, 18.586], [8.474, 2.088, 20.907], [0.738, 0.337, 22.669], [7.36, 7.337, 21.197], [3.603, 1.385, 15.296], [3.546, 7.335, 22.721], [9.946, 9.086, 22.306], [6.101, 5.664, 18.468], [8.473, 9.089, 20.92], [3.219, 5.585, 20.905], [5.421, 1.998, 15.805], [0.701, 2.086, 20.713], [7.249, 2.145, 16.915], [6.947, 0.143, 19.016], [0.693, 5.59, 20.717], [3.225, 2.084, 20.912], [5.988, 3.842, 22.669], [3.031, 0.571, 17.112], [3.547, 0.333, 22.725], [1.167, 5.828, 15.357], [2.013, 0.592, 18.933], [0.71, 5.31, 13.409], [2.916, 4.633, 14.942], [7.361, 0.338, 21.202], [1.79, 7.307, 19.058], [8.472, 5.588, 20.916], [5.986, 7.332, 22.665], [7.191, 9.374, 14.636], [7.358, 3.838, 21.197], [0.01, 1.093, 15.594], [4.694, 2.085, 22.301], [4.688, 1.575, 17.624], [5.948, 2.092, 20.718], [4.974, 6.392, 14.656], [0.737, 7.337, 22.678], [5.948, 9.081, 20.712], [2.109, 3.835, 21.196], [2.11, 0.334, 21.198], [3.174, 7.22, 17.624], [9.793, 3.836, 13.72], [4.596, 6.915, 12.588], [7.821, 7.449, 14.96], [1.905, 5.601, 17.157], [2.849, 7.391, 9.953], [2.666, 6.725, 12.401], [2.68, 2.689, 14.28], [8.393, 8.509, 11.908], [7.38, 5.468, 16.691], [4.716, 7.2, 18.899], [1.482, 2.046, 16.692], [6.072, 2.124, 18.832], [0.289, 8.734, 18.94], [6.804, 2.813, 12.249], [6.92, 5.753, 14.572]]}, "structure_after_r2SCAN": {"cell_angstrom": [10.5, 10.5, 28.0], "elements": "Si O O O O O O Si O Si O O Si O Si Si O O O O O O O Si O Si Si Si O Si O O Si O Si O O O Si Si O O O O O O Si Si O O O O O O Si Si O O O O O Si Si O O O O Si O Si O Si Hf O O Hf O O Hf Hf Hf O O Hf O O Hf O O O O O O Hf Hf O O Hf O O O O O O O O Hf O O Hf O O Hf Hf O O Hf O O O O O O Hf O Hf O O O Hf O O O Hf Hf Hf Hf O O O O O Hf Hf Sc Sc Sc O O Li O Li O O O O Li Li O Sc", "tags": "1110101010101110100110010101011000111110100101100001110011010011010000012111122211122211212122121112111211122212212212112221211112122121212122221111111111111111", "positions_angstrom": [[7.087, 4.298, 11.954], [2.4, 0.152, 11.758], [-0.012, 7.544, 15.497], [4.388, 4.452, 6.154], [1.383, 9.004, 13.632], [7.135, 4.186, 6.087], [2.367, 2.758, 11.834], [8.097, 5.47, 6.463], [7.058, 0.186, 12.105], [2.338, 1.19, 5.899], [6.399, 1.466, 9.883], [5.652, 2.505, 7.532], [5.788, 7.613, 9.669], [7.106, 6.697, 9.839], [1.166, 6.044, 12.01], [0.326, 8.301, 8.524], [6.01, 8.454, 12.89], [5.387, 7.601, 8.132], [7.51, 8.94, 7.065], [9.902, 4.782, 15.643], [9.25, 2.486, 15.211], [2.685, 3.723, 7.867], [7.8, 0.941, 7.656], [1.004, 3.35, 11.03], [9.202, 10.196, 5.51], [6.22, 1.437, 11.481], [0.176, 9.542, 5.841], [1.273, 8.521, 15.169], [9.549, 5.746, 5.762], [3.188, 1.463, 11.245], [0.029, 7.135, 11.708], [5.148, 8.707, 5.87], [6.307, 1.23, 8.304], [0.181, 9.492, 7.456], [1.103, 10.284, 12.658], [5.906, 5.313, 12.363], [9.494, 8.349, 9.519], [4.575, 7.163, 10.589], [7.34, 5.255, 9.168], [5.132, 10.328, 6.126], [8.122, 4.68, 13.172], [1.743, 5.409, 5.926], [5.978, 4.854, 8.368], [1.252, 4.947, 10.815], [0.517, 6.892, 7.734], [3.367, 1.709, 9.649], [4.317, 4.948, 15.38], [0.481, 6.482, 6.16], [0.49, 7.967, 5.374], [2.345, 2.781, 5.441], [3.814, 0.568, 5.581], [6.27, 9.075, 10.215], [1.533, 8.461, 9.525], [10.218, 3.029, 11.901], [2.765, 4.144, 6.296], [6.256, 7.944, 6.802], [7.667, 4.322, 10.445], [4.496, 5.298, 16.978], [8.501, 5.274, 8.038], [4.662, 1.332, 11.876], [6.557, 0.323, 5.464], [7.849, 10.387, 6.394], [6.906, 9.124, 11.681], [10.425, 9.845, 11.657], [1.267, 0.123, 5.269], [0.996, 2.651, 9.566], [5.297, 0.058, 7.752], [2.272, 2.344, 8.612], [1.971, 1.234, 7.482], [5.749, 4.013, 6.978], [7.004, 6.656, 6.183], [9.806, 8.444, 11.103], [9.91, 1.925, 22.201], [6.128, 0.336, 14.839], [7.085, 3.842, 18.825], [0.694, 5.32, 18.608], [9.916, 3.644, 18.323], [3.512, 3.674, 22.627], [2.069, 7.172, 21.106], [4.66, 5.422, 22.193], [8.608, 7.397, 16.873], [2.46, 7.461, 15.484], [3.953, 9.126, 17.458], [9.908, 5.424, 22.209], [5.91, 5.423, 20.608], [5.952, 0.172, 22.575], [0.767, 2.054, 18.538], [1.897, 3.64, 19.035], [8.76, 7.175, 22.636], [1.314, 9.826, 16.116], [8.763, 0.181, 22.635], [9.245, 9.012, 17.77], [8.761, 3.673, 22.631], [4.658, 8.919, 22.199], [8.055, 0.084, 17.31], [0.659, 8.917, 20.624], [6.791, 8.94, 16.659], [8.518, 3.633, 16.949], [8.824, 10.161, 15.268], [0.703, 3.676, 22.574], [9.606, 6.262, 18.031], [7.162, 7.218, 18.667], [5.465, 3.809, 15.046], [3.187, 8.921, 20.812], [9.693, 1.149, 17.56], [0.742, 1.011, 13.68], [5.677, 8.786, 18.497], [8.439, 1.925, 20.812], [0.703, 0.174, 22.574], [7.325, 7.174, 21.102], [3.574, 1.26, 15.222], [3.511, 7.172, 22.626], [9.91, 8.923, 22.211], [6.051, 5.505, 18.374], [8.438, 8.926, 20.824], [3.184, 5.422, 20.81], [5.383, 1.872, 15.74], [0.666, 1.923, 20.618], [7.218, 2.014, 16.842], [6.914, -0.008, 18.929], [0.658, 5.427, 20.622], [3.19, 1.921, 20.817], [5.952, 3.679, 22.574], [3.011, 0.42, 17.031], [3.512, 0.17, 22.63], [1.119, 5.72, 15.276], [1.992, 0.432, 18.842], [0.66, 5.208, 13.332], [2.867, 4.511, 14.84], [7.326, 0.175, 21.107], [1.762, 7.146, 18.967], [8.437, 5.425, 20.821], [5.951, 7.169, 22.57], [7.164, 9.248, 14.579], [7.323, 3.675, 21.102], [-0.017, 0.96, 15.537], [4.658, 1.922, 22.206], [4.665, 1.416, 17.552], [5.912, 1.929, 20.623], [4.926, 6.268, 14.603], [0.702, 7.174, 22.584], [5.913, 8.918, 20.617], [2.074, 3.672, 21.101], [2.075, 0.171, 21.103], [3.147, 7.084, 17.528], [9.76, 3.705, 13.672], [4.548, 6.812, 12.559], [7.786, 7.322, 14.905], [1.874, 5.474, 17.056], [2.833, 7.435, 10.026], [2.606, 6.661, 12.33], [2.657, 2.57, 14.191], [8.342, 8.444, 11.882], [7.322, 5.33, 16.613], [4.688, 7.048, 18.799], [1.457, 1.906, 16.618], [6.058, 1.975, 18.738], [0.302, 8.609, 18.82], [6.76, 2.742, 12.229], [6.88, 5.637, 14.519]]}, "run_times": ["melt and quench of 2 cells with the learned potential PET-MAD, 64 runs (160 atoms): 2,253 to 5,041 s each on 4 vCPUs (AMD EPYC, Intel Xeon).", "r²SCAN relaxation, 128 runs (160 atoms): 98 to 742 s each on 16 vCPUs (AMD EPYC, Intel Xeon).", "HSE06 single point, 4 runs (160 atoms): 437 to 565 s each on 16 vCPUs (AMD EPYC)."]}